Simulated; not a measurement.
{"property": "capture of carriers at a defect's level", "host": "α-quartz SiO₂", "formula": "SiO2", "space_group": "P3_221", "defect": "S on a site of O next to S on a site of O", "symbol": "S_O–S_O", "level": "(+1/0)", "method": "Every value is calculated by DFT, and not measured, in our plane-wave PAW DFT code. Each is under its method's name: the screened hybrid HSE06; DD-r²SCAN, which is r²SCAN with a share of 1/ε∞ = 0.417 of unscreened exact exchange; the middle-range hybrid HISS; or plain r²SCAN, whose gap is too narrow. The cell has 144 sites, on r²SCAN's lattice, with one mean-value k-point and smooth cutoffs centred on 510 eV (HSE06 and HISS) and 540 eV (DD-r²SCAN and r²SCAN). Each charge's start came from a search of many sites, shapes and spins in r²SCAN and HSE06, on an earlier build. HSE06 relaxed those starts. To find two states that a downhill path joins, one charge's structure is then given the other charge and relaxed. Each method relaxed both states at those spins, and followed each along the line through the minima, with closed shells kept unpolarised. Lower electronic states were searched for at both minima's structures, and not at the other points. The points take a looser SCF tolerance than the default, which moved a test's energy by under 0.2 meV. Where the carrier leaves its orbital on the defect, the difference of the two curves is extended as a straight line. Levels have Kumagai and Oba's correction (Phys. Rev. B 89, 195205), and count from that method's own band edges. The ions beyond the cell are added, as a second vibration that a point charge displaces, to the relaxation energies, Huang–Rhys factors, light, barriers and cross-sections. Cross-sections follow Alkauskas, Yan and Van de Walle (Phys. Rev. B 90, 075202), on each method's anharmonic curves. All take HSE06's electron–phonon coupling with the bands within 26 meV of the edge, uncorrected for the cell's charge, and a point charge's Sommerfeld factor at HSE06's harmonic mean mass. That analysis is by our own code. There is no spin–orbit coupling, dispersion term, vibrational entropy or narrowing of the gap by vibrations.", "lab_check": {"result": "This kind missed most of the marks that were set before it was compared with measurements. Only its levels passed. The figures are HSE06's, mostly for Si, Ge and GaN, and no gate oxide or silicon nitride was checked.", "levels": "Passed in HSE06 and DD-r²SCAN, and missed in the other two. 55 of 57 were found, and missed by 0.13 eV on average (10% of the gap), and by up to 0.67. DD-r²SCAN's missed by 0.13, HISS's by 0.18 and r²SCAN's by 0.28. Differences within a host missed by 0.14 eV, which is 90% of their mean size, though those over 0.2 eV had the right sign in 93% of pairs. The only three in oxides (Ga₂O₃ and ZnO) were all about 0.4 eV too shallow (34 to 71% of their depth). HSE06's gaps of GaN and AlN are 8% too narrow, and the other hybrids' 5 to 16% too wide. Oxides' gaps may be further off.", "relaxation_energies": "Missed. 20 were too large by 0.17 eV on average (53% of the measured mean), as an offset and not a factor, and the other hybrids' were larger still. In GaN about 0.07 eV of that comes from how the measured ones are defined. Changes within a host were good to 28%, and those over 0.1 eV had the right sign in 96% of pairs. Ten phonon energies were 37% too low, largely as they leave out the ions beyond the cell.", "light": "Missed. All 16 energies were too low, by 0.45 eV on average (17%; DD-r²SCAN's missed by 12% and HISS's by 11%) and by up to 1.3 in ZnO, though changes over 0.2 eV within a host all had the right sign. Ten widths in GaN were within 11% on average, but their order was unreliable.", "cross_sections": "Missed badly. 30 of 44 got a value. The 16 that release under three times their relaxation energy were off by a median factor of 10, and by up to 10⁵. The other 14 were off by a median factor of about 6,000, and by up to 10¹⁰ or more, nearly all too low, as were all 7 at attractive centres.", "barriers": "Missed. The cross-sections' own had a value for only 11, which missed by 0.02 eV on average, or as much as their size. Of the 16 classical barriers on the curves, 8 were under 0.1 eV, and the rest were 0.12 to 2.3 eV. So a high barrier or a small cross-section here doesn't show that the real capture is slow."}, "known_error": "A random sample, of 69 levels of 25 defects, was repeated in HSE06 in a cell about twice as large, at one k-point. In gaps over 2 eV the levels moved by 0.3% of the gap on average, the relaxation energies by 1.5% of their mean and the barriers by 5% of theirs. In narrower gaps those were 1.3%, 7% and 27%, the last mostly in a few cases. Cross-sections typically moved under twofold, but at worst by over 10⁵ (in Ge). By the later, fuller set of those repeats, about one in nine distances between the minima, and one in seven Huang–Rhys factors, moved by 10% or more. Searching 26 crossings in all coordinates changed their barriers by about 20% of their mean, and lowered 5 by over 0.1 eV. In a small cell, VASP's HSE06 repeated 172 sums of the two relaxation energies to 0.3% of their mean in the wider gaps, and to 0.5% in the narrower. In one more it ended in another electronic state, and was 55% higher. A barrier that rests on an extended curve is rough. Searching 61 defects again, with three times the random moves, found a lower state at 7 of their 183 stable charges (4%).", "definitions": "Q is the mass-weighted distance along the straight line from the higher charge's minimum (x = 0) to the lower's (x = 1). A charge's relaxation energy is its energy at the other's structure above its own minimum. Its phonon energy is from the cell's curvature along Q about that minimum, and its Huang–Rhys factor counts the phonons in its relaxation. A barrier on the curves is the least classical energy at which the two states meet, with the carrier at its band's edge. Tunnelling or a crossing off the line can make a real activation energy far lower, and a repulsive centre's field adds to it. Marcus's is (released − λ)²/4λ, for the mean relaxation energy λ, where the two are within twofold. A capture is inverted if it releases more than the final charge's relaxation energy. Light's energies are vertical ones, between the level and that band's edge. They're given where they lie in the gap and both charges keep the carrier on the defect, and don't show that it glows. A width is at half height, for a Gaussian. It takes one vibration along the line for all those in the cell, and so is narrower than they would give wherever soft and stiff ones both take part. A cross-section is for direct capture by many phonons alone, into one final structure, and is the coefficient over √(3kT/m), with the density-of-states mass. It leaves out capture through excited or hydrogen-like states, other vibrations, Auger capture and light, so a real one can be far larger. The carrier is taken to be in its band, though many oxides trap holes by themselves. A host's atom between the sites, with an empty site beside it, has sometimes just swung aside by about 1 Å, with its bonds whole. A small v is a vacancy.", "notes_with_values_in_HSE06_unless_they_name_another_method": ["Some of these results are doubtful; see the notes after them."], "band_gap_eV": {"HSE06": 7.82, "DD-r²SCAN": 10.58, "HISS": 8.97, "r²SCAN": 6.61}, "level_above_valence_band_eV": {"HSE06": 1.94, "DD-r²SCAN": 3.49, "HISS": 2.51, "r²SCAN": 1.15}, "distance_between_the_minima_u½Å": {"HSE06": 5.42, "DD-r²SCAN": 5.72, "HISS": 5.59, "r²SCAN": 4.98}, "longest_move_of_an_atom_Å": {"HSE06": 0.71, "DD-r²SCAN": 0.74, "HISS": 0.72, "r²SCAN": 0.64}, "part_of_each_relaxation_energy_from_ions_beyond_the_cell_eV": 0.33, "states": [{"charge": 1, "net_spin_μB": 1, "structure_in_HSE06": "One S lies 0.52 Å from a 2-fold site of O, with 2 Si at 2.12 to 2.15 Å. One S lies 0.64 Å from a 2-fold site of O, with 2 Si at 2.13 to 2.16 Å and 1 S at 2.76 Å. Those two atoms are 2.76 Å apart.", "relaxation_energy_eV": {"HSE06": 1.05, "DD-r²SCAN": 1.2, "HISS": 1.16, "r²SCAN": 0.87}, "phonon_energy_meV": {"HSE06": 20, "DD-r²SCAN": 22, "HISS": 21, "r²SCAN": 19}, "Huang_Rhys_factor": {"HSE06": 38.0, "DD-r²SCAN": 42.0, "HISS": 42.0, "r²SCAN": 32.0}}, {"charge": 0, "net_spin_μB": 0, "structure_in_HSE06": "One S lies 0.58 Å from a 2-fold site of O, with 2 Si at 2.07 to 2.09 Å. One S lies 0.58 Å from a 2-fold site of O, with 2 Si at 2.08 to 2.09 Å. Those two atoms are 3.46 Å apart.", "relaxation_energy_eV": {"HSE06": 1.53, "DD-r²SCAN": 1.71, "HISS": 1.64, "r²SCAN": 1.37}, "phonon_energy_meV": {"HSE06": 19, "DD-r²SCAN": 19, "HISS": 19, "r²SCAN": 19}, "Huang_Rhys_factor": {"HSE06": 67.0, "DD-r²SCAN": 76.0, "HISS": 73.0, "r²SCAN": 58.0}}], "electron_capture": {"reaction": "S_O–S_O(+1) + e⁻ → S_O–S_O(0)", "centre": "attractive", "energy_released_eV": {"HSE06": 5.88, "DD-r²SCAN": 7.09, "HISS": 6.47, "r²SCAN": 5.46}, "barrier_on_the_curves_eV": {"HSE06": "over 2.5", "DD-r²SCAN": "over 2.5", "HISS": "over 2.5", "r²SCAN": "over 2.5"}, "Marcus's_barrier_eV": {"HSE06": "over 2.5", "DD-r²SCAN": "over 2.5", "HISS": "over 2.5", "r²SCAN": "over 2.5"}, "emitted_light_eV": {"HSE06": 4.35, "DD-r²SCAN": 5.39, "HISS": 4.82, "r²SCAN": 4.09}, "its_width_at_0_K_eV": {"HSE06": 0.61, "DD-r²SCAN": 0.63, "HISS": 0.63, "r²SCAN": 0.6}, "absorbed_light_that_frees_the_carrier_eV": {"HSE06": 6.93, "DD-r²SCAN": 8.29, "HISS": 7.63, "r²SCAN": 6.33}, "doubts_on_the_cross_section": "In HSE06 the capture releases over three times its relaxation energy, where one vibration gives far too little, and other routes usually take over. An attractive centre often captures much faster through its hydrogen-like states.", "direct_multiphonon_cross_section_at_300_K_cm²": {"HSE06": "under 1e-24", "DD-r²SCAN": "under 1e-24", "HISS": "under 1e-24", "r²SCAN": "under 1e-24"}, "in_HSE06": {"coupling_eV_per_u½Å": 0.043, "coupling_taken_at": "S_O–S_O(0)", "Sommerfeld_factor_at_300_K": 25.0}}, "hole_capture": {"reaction": "S_O–S_O(0) + h⁺ → S_O–S_O(+1)", "centre": "neutral", "energy_released_eV": {"HSE06": 1.94, "DD-r²SCAN": 3.49, "HISS": 2.51, "r²SCAN": 1.15}, "barrier_on_the_curves_eV": {"DD-r²SCAN": "not found, as the level stops moving", "HISS": "not found, as the level stops moving", "r²SCAN": 0.04}, "Marcus's_barrier_eV": {"HSE06": 0.08, "DD-r²SCAN": 0.71, "HISS": 0.22, "r²SCAN": 0.0}, "emitted_light_eV": {"HSE06": 0.89, "DD-r²SCAN": 2.29, "HISS": 1.35, "r²SCAN": 0.27}, "its_width_at_0_K_eV": {"HSE06": 0.5, "DD-r²SCAN": 0.51, "HISS": 0.51}, "absorbed_light_that_frees_the_carrier_eV": {"HSE06": 3.47, "DD-r²SCAN": 5.19, "HISS": 4.15, "r²SCAN": 2.52}, "doubts_on_the_cross_section": "With the coupling at S_O–S_O(0) instead, HSE06 gives 7.2e-19 cm². A value over 1.0e-14 cm² passes what s-wave scattering allows at 300 K, so it only shows that the capture is very fast.", "direct_multiphonon_cross_section_at_300_K_cm²": {"HSE06": 1.4e-16, "r²SCAN": 1.3e-14}, "in_HSE06": {"coupling_eV_per_u½Å": 0.014, "coupling_taken_at": "S_O–S_O(+1)", "Sommerfeld_factor_at_300_K": 1.0, "coefficient_at_300_K_cm³_per_s": 7.9e-10, "cross_section_cm²": {"150 K": 1.5e-16, "450 K": 1.6e-16}, "its_activation_energy_near_300_K_eV": 0.0}}, "agreement_between_methods": {"the_level_lies": {"in the gap's lower half": "HSE06, DD-r²SCAN, HISS and r²SCAN"}, "the_lower_barrier_on_the_curves_is": {"the hole's": "HSE06 and r²SCAN"}, "the_electron's_capture_is": {"inverted": "HSE06, DD-r²SCAN, HISS and r²SCAN"}, "the_hole's_capture_is": {"inverted": "HSE06, DD-r²SCAN, HISS and r²SCAN"}, "range_of_λ_among_the_hybrids_as_percent_of_its_mean": 12}, "atoms_in_HSE06": {"orbital_that_takes_the_carrier": "By Löwdin's projections at x = 0.5 and one k-point, which can make like atoms differ, it has 49% on S1 (mostly p) and 37% on S2 (mostly p), and 0% on the half of the atoms that is furthest from the defect.", "bonds_and_near_distances_that_change_most_Å_from_+1_to_0": ["S1–S2 2.76 → 3.46", "Si4–S2 2.157 → 2.077", "Si3–S1 2.146 → 2.091", "Si1–S1 2.124 → 2.071", "Si2–S2 2.134 → 2.085", "Si5–O1 1.625 → 1.603", "O4–Si1 1.586 → 1.606"], "columns": "atom | place at x = 0, in Å from the defect's middle | move to x = 1, in Å | moments at x = 0 and 1, in μB | Bader charges likewise", "nearest_atoms": ["S1 | 1.26 0.37 -0.42 | 0.61 0.16 -0.31 | 0.47 0.00 | -1.04 -1.44", "S2 | -1.26 -0.37 0.42 | -0.04 -0.09 -0.17 | 0.35 0.00 | -1.13 -1.45", "Si1 | 2.05 -1.57 -0.10 | 0.03 0.13 -0.04 | 0.02 0.00 | 3.25 3.24", "Si2 | -0.25 -1.65 1.79 | -0.06 0.08 -0.09 | 0.01 0.00 | 3.25 3.24", "Si3 | 0.27 0.97 -2.22 | 0.13 -0.05 0.06 | 0.02 0.00 | 3.25 3.24", "Si4 | -3.09 -1.22 -0.34 | -0.04 -0.05 0.06 | 0.04 0.00 | 3.24 3.24", "O1 | 3.52 -1.24 0.41 | 0.07 -0.13 0.00 | 0.01 0.00 | -1.67 -1.68", "O2 | 1.13 -2.14 1.09 | 0.01 0.20 -0.02 | 0.00 0.00 | -1.67 -1.67", "O3 | 1.39 1.46 -3.25 | -0.14 0.04 -0.15 | 0.01 0.00 | -1.67 -1.68", "O4 | 2.00 -2.44 -1.43 | -0.04 -0.03 0.06 | 0.00 0.00 | -1.67 -1.67", "Si5 | 4.54 -1.58 1.63 | 0.03 -0.03 0.03 | 0.00 0.00 | 3.35 3.35"]}, "curves_in_HSE06": {"columns": "x | Q in u½Å | the cell's energy in eV above its own minimum, of S_O–S_O(+1) | of S_O–S_O(0). Brackets mark a point that the curve leaves out, as one charge's electrons are changing their state there or before it, and a dash one that wasn't obtained.", "points": ["-0.99 | -5.37 | 2.640 | 7.385", "-0.77 | -4.20 | 1.438 | 5.320", "-0.55 | -2.99 | 0.641 | 3.649", "-0.34 | -1.85 | 0.215 | 2.469", "0.00 | 0.00 | 0.000 | 1.199", "0.17 | 0.90 | 0.036 | 0.797", "0.33 | 1.81 | 0.126 | 0.497", "0.50 | 2.71 | 0.248 | 0.277", "0.67 | 3.61 | 0.390 | 0.125", "0.83 | 4.52 | 0.545 | 0.032", "1.00 | 5.42 | 0.717 | 0.000", "1.35 | 7.32 | 1.185 | 0.167", "1.65 | 8.94 | 1.792 | 0.640", "1.93 | 10.45 | (2.604) | 1.429", "2.21 | 11.96 | – | 2.619"]}, "host_crystal": {"primitive_cell_Å": ["4.9192 0.0000 0.0000", "-2.4596 4.2602 0.0000", "0.0000 0.0000 5.4160"], "supercell_matrix": [[-2, 1, 0], [-2, -3, 0], [2, 1, 2]], "nearest_image_Å": 13, "means_over_directions_in_r²SCAN": {"optical_permittivity": 2.4, "static_permittivity": 4.5, "mean_longitudinal_optical_phonon_meV": 124}, "masses_of_one_band_and_valley_in_HSE06": {"electron": {"density_of_states": 0.49, "harmonic_mean": 0.49}, "hole": {"density_of_states": 4.2, "harmonic_mean": 3.0}}}, "notes_on_the_results": {"notes_with_values_in_HSE06_unless_they_name_another_method": ["This S_O–S_O(+1) lies 0.34 eV above the lowest that was found at that charge, and so is metastable. The level between the two charges' lowest states is at 2.27 eV from the valence band's edge.", "In HSE06, DD-r²SCAN, HISS and r²SCAN an atom moves by over 0.6 Å, so one straight vibration describes the change only roughly.", "In DD-r²SCAN and HISS the level stops moving along the line before it reaches the valence band. An excited state, which an extended curve may follow, or other motions could still take it there, so this doesn't show that holes are captured slowly.", "A level that involves a strongly relaxed state can depend on the cell. "]}, "run_times": ["HSE06 relaxation and search for lower electronic states in our DFT code, 4 runs (144 atoms): 16 to 28 s each on one H100.", "HSE06 in our DFT code: both charges' relaxations, the points of both curves, and the searches for lower electronic states (144 atoms): 127 s on one H100.", "HSE06 relaxation of the perfect supercell, and band edges in the primitive cell, in our DFT code (144 atoms): 15 s on one H200.", "HSE06 electron–phonon couplings with the band edges in our DFT code (144 atoms): 117 s on one H100.", "DD-r²SCAN in our DFT code: both charges' relaxations, the points of both curves, and the searches for lower electronic states (144 atoms): 226 s on one H100.", "DD-r²SCAN relaxation of the perfect supercell, and band edges in the primitive cell, in our DFT code (144 atoms): 14 s on one H200.", "HISS in our DFT code: both charges' relaxations, the points of both curves, and the searches for lower electronic states (144 atoms): 232 s on one H100.", "HISS relaxation of the perfect supercell, and band edges in the primitive cell, in our DFT code (144 atoms): 24 s on one H200.", "r²SCAN in our DFT code: both charges' relaxations, the points of both curves, and the searches for lower electronic states (144 atoms): 576 s on 32 vCPUs (AMD EPYC 9755).", "r²SCAN relaxation of the perfect supercell, and band edges in the primitive cell, in our DFT code (144 atoms): 10 s on 32 vCPUs (AMD EPYC)."]}